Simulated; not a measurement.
{"formula": "Nb2Pd3S8", "space_group": "Pbam", "property": "surface energy and band edges", "of": {"face": "(0 1 0)", "termination": "S, with Pd at 0.89 Å and S at 1.90 Å beneath it as cut"}, "method": {"name": "r²SCAN on a slab, with HSE06 for the band edges that are marked so", "program": "dft", "known_error": "In our tests on ten faces, ionisation energies were on average 0.4 eV off in HSE06 and 0.8 in r²SCAN, and up to 1.1 and 1.7 too low (MgO), and seven faces' affinities 0.3 and 0.4 eV off on average, and up to 0.9 and 1.2; the surface energy is untested."}, "notes": ["The cut isn't flat, but goes round some atoms.", "The cut breaks 5.4 Pd–S (2.53 Å) bonds per nm², for the two new faces together.", "The slab is bare and stoichiometric. A learned potential (PET-OMat) chose its cut and starting positions, from which r²SCAN relaxed it, with its middle held. A reconstruction may have been missed."], "values": {"surface_energy_J_per_m2": 0.26, "ionisation_energy_eV": 5.89, "electron_affinity_eV": 5.07, "ionisation_energy_hse06_eV": 6.22, "electron_affinity_hse06_eV": 4.98, "gap_at_face_eV": 0.82, "tensile_surface_stress_averaged_over_directions_N_per_m": 0.1, "outer_atoms_move_out_from_slab_middle_A": {"S": -0.01}}, "structure": {"cell": {"a": 10.626, "b": 14.711, "c": 3.462}, "sites": [["Pd", "2a", 0, 0, 0], ["Pd", "4g", 0.1389, 0.2751, 0], ["Nb", "4h", 0.1984, 0.8779, 0.5], ["S", "4g", 0.033, 0.8434, 0], ["S", "4g", 0.2204, -0.0008, 0], ["S", "4h", 0.0722, 0.373, 0.5], ["S", "4h", 0.2354, 0.7146, 0.5]], "relaxed_in": "r²SCAN", "starting_structure": "a calculated one from the Open Quantum Materials Database", "slab": {"atoms": 52, "thickness_A": 29.4, "surface_cell": {"a": 3.46, "b": 10.63, "gamma": 90.0}}}, "ground_state": {"method": "r²SCAN", "program": "dft", "energy_above_hull_meV_per_atom": 0, "magnetic_order": "none"}, "notes_on_the_results": {"notes": ["The remaining notes are on the crystal's structure and ground state.", "At its size, the gap in r²SCAN is typically 20 to 40% too narrow, by our tests, and can be under half the real one."]}, "run_times": {"this_property": ["The learned potential PET-OMat, first guess at the structure, which DFT may not use (26 atoms): 11 s on 4 vCPUs (AMD EPYC).", "The learned potential PET-OMat, screening and relaxations of candidate slabs, 4 runs: from 49 s (at most 128 atoms, 1 face) to 7.5 min (at most 128 atoms, 12 faces) on 16 vCPUs (AMD EPYC), summing to 13 min.", "r²SCAN relaxation in a fixed cell, 6 runs (cell with vacuum): from 32 s (26 atoms, 21 k-points, 7 steps) to 93 s (78 atoms, 14 k-points, 6 steps) on 16 vCPUs (AMD EPYC), summing to 5.2 min.", "r²SCAN single point, 9 runs: from 10 s (26 atoms, 81 k-points) to 45 s (52 atoms, 27 k-points, cell with vacuum) on 16 vCPUs (AMD EPYC), summing to 3.9 min.", "r²SCAN single point, 3 runs (26 atoms, cell with vacuum): from 33 s (10 k-points) to 95 s (18 k-points) on 4 vCPUs (Intel Xeon), summing to 2.8 min.", "r²SCAN single point with band energies, 3 runs (cell with vacuum): from 69 s (52 atoms, 27 k-points, bands at 23 k-points) to 1.9 min (78 atoms, 18 k-points, bands at 16 k-points) on 16 vCPUs (AMD EPYC), summing to 4.8 min.", "r²SCAN single point with band energies, 2 runs (26 atoms, bands at 1 k-point): 47 s (32 k-points) and 47 s (42 k-points) on 4 vCPUs (Intel Xeon).", "HSE06 single point with band energies (26 atoms, 32 k-points, bands at 5 k-points): 44 s on 32 vCPUs (AMD EPYC).", "HSE06 single point (26 atoms, 32 k-points): 35 s on 32 vCPUs (AMD EPYC).", "HSE06 single point, 3 runs (cell with vacuum): from 39 s (26 atoms, 10 k-points) to 2.1 min (52 atoms, 5 k-points) on 16 vCPUs (AMD EPYC), summing to 4.4 min.", "Together these used 9.5 vCPU-hours.", "These runs were for 3 cuts of its faces together."]}}